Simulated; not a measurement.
{"formula": "Ca2Ru3Ir2B4", "space_group": "Fmmm", "property": "Mössbauer parameters", "of": {"nucleus": "99Ru"}, "method": {"name": "r²SCAN", "program": "dft", "known_error": "In our tests its isomer shifts missed 11 measured ones by 0.06 mm/s on average, of a range of 1.9."}, "notes": ["The parameters are for atoms at rest. Velocities are for the γ ray of 89.4 keV. The coupling is eQVzz, for the excited level's tabulated quadrupole moment Q of +231 mb (Stone, IAEA, INDC(NDS)-0833, 2021). A site's number counts its element's sites in the structure's order.", "The isomer shift is against Ru metal, from the density at the nucleus by a straight line that is fitted to the measured shifts of 11 sites. Four of those are complex ions, which we calculated in salts of our own choice. We haven't compared this nucleus's calculated couplings with measured ones.", "Spin–orbit coupling is left out, which can move the gradients at and beside Ir. In our tests it moved some heavy elements' by next to nothing, and Bi's in Bi₂Se₃ by over half."], "values": {"sites": {"Ru1": {"isomer_shift_mm_per_s": -0.26, "quadrupole_coupling_mm_per_s": -0.54, "Vzz_1e21_V_per_m2": -6.92, "asymmetry": 0.04, "Vzz_axis": "along b"}, "Ru2": {"isomer_shift_mm_per_s": -0.07, "quadrupole_coupling_mm_per_s": 1.02, "Vzz_1e21_V_per_m2": 13.2, "asymmetry": 0.49, "Vzz_axis": "along b"}}, "mean_isomer_shift_mm_per_s": -0.13}, "structure": {"cell": {"a": 5.542, "b": 9.741, "c": 11.256}, "sites": [["Ca", "8i", 0, 0, 0.3579], ["Ru", "4a", 0, 0, 0], ["Ru", "8f", 0.25, 0.25, 0.25], ["Ir", "8e", 0.25, 0.25, 0], ["B", "16m", 0, 0.1653, 0.132]], "relaxed_in": "r²SCAN", "starting_structure": "a calculated one, made by putting other elements into a structure from the Materials Project or the Crystallography Open Database and relaxing it with the learned potential PET-OMat"}, "ground_state": {"method": "r²SCAN", "program": "dft", "energy_above_hull_meV_per_atom": 66, "magnetic_order": "none"}, "notes_on_the_results": {"notes": ["By Löwdin's projections, Ru1's d orbitals hold 7.39 electrons, and dxy + dx²−y² − (dxz + dyz)/2 − dz² is +0.42, with z along the axis of Vzz; Ru2's d orbitals hold 7.32 electrons, and dxy + dx²−y² − (dxz + dyz)/2 − dz² is −0.34, with z along the axis of Vzz. These counts move charge from anions to cations, so they compare only between sites with like neighbours, and to about 0.03 electron. A positive imbalance makes Vzz more positive, but uneven p orbitals, which aren't counted, often outweigh it."]}, "run_times": {"this_property": ["r²SCAN single point with electric field gradients, 2 runs (11 atoms): 7 s (675 k-points) and 21 s (1,372 k-points) on 16 vCPUs.", "r²SCAN single point (11 atoms, 675 k-points): 11 s on 16 vCPUs (Intel Xeon).", "Together these used 10 vCPU-minutes."]}}